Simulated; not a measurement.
{"step": "H2O* + Cl* → HCl* + OH*", "covered_by": "Cl*, 10 in the cell, or 8.9 a nm²", "face": "Mo(110)", "about": "Part of a network of reactions for the thermal atomic layer deposition of Mo on itself. The slab was cut from the crystal at rev-vdW-DF2's lattice (a = 3.149 Å), and is 6.7 Å thick, with its lowest 50% of atoms held. In rev-vdW-DF2's tests of this slab with Cl, CO and an adatom, a finer k-mesh than the energies' moved an energy of adsorption by up to 0.03 eV (1.5%), a wider cell (where the site was the same) by 0.02 eV (0.8%), and more held layers by 0.02 eV (0.9%), where the percentages are of those energies' mean size. ", "method": "Plane-wave PAW DFT in our DFT code. rev-vdW-DF2 made the structures and vibrations, from starts that learned potentials proposed, and r²SCAN+rVV10, optB88-vdW and RPBE are single points on those structures. optB88-vdW is close kin to rev-vdW-DF2, so their agreement shows little. RPBE has no dispersion, so it binds large fragments too weakly, to the slab and to each other. A star marks what is adsorbed. Energies are electronic, with no zero-point energy unless they say so. PET-MAD ran with D3 dispersion. The slab is Mo64, with its lowest 32 atoms held, in a cell of 1.12 nm² by 25 Å, with a dipole correction. Its k-mesh is 2×2 shifted for structures and 3×3 for energies, which are extrapolated from a Gaussian smearing of 0.2 eV. Each energy had a search for lower electronic states. rev-vdW-DF2's also tested for a magnet, and the other methods have spin only where it found one. In a bond or a structure the slab's atoms are marked (s) and the layer's (l), and z is from the slab's highest atom under the layer alone. Atoms count as bonded within 1.22 times the sum of their covalent radii plus 0.1 Å, and hollows of different stacking aren't told apart. Wavenumbers are with the slab held still, so by the reduced mass the stretch of a bond to one of its atoms is too low, by up to about half where that atom is much the lighter. The layer is held still too, so the stretch of a heavy atom's bond to one of its light atoms can be several times too low. The layer's copies are spectators, and whatever the equation names is added to them. Every structure has that same count, which stay whole on the slab but are arranged anew, and its energy is taken against the layer alone, as its own search arranged it, which needn't be the lowest way. What is added can squeeze the spectators into the rest of a small cell, which can cost more than on a wide face at this coverage. Only a metal atom that is added, bare or in a complex, may bond to spectators, and not if one of its ligands is their like. Any other bond to one counts as another species, and so as another step. Whether such a layer would form, or last at a process's temperature, isn't tested here. Each reactant and product is at its lowest found, in a cell of its own with the whole layer.", "the_layer_alone_in_rev-vdW-DF2": {"copies_by_their_bonds": {"Cl to 3 Mo": 10}}, "search": "The learned potential PET-MAD began 18 scans and 40 guesses with the bonds half made, tried tops in 112 further arrangements of the spectators, and refined the lowest. DFT tried 3 of its lowest paths, and a lower one may exist. Moves between sites, of the spectators too, are taken to be faster than the step.", "known_errors": ["Against 15 barriers of small molecules on Ru, Rh, Ir and NiAl, derived from measurements (three are those of functionals that match molecular beams, one of them RPBE), the mean absolute error was 0.41 eV (46% of the mean size) in rev-vdW-DF2, 0.50 (55%) in r²SCAN+rVV10, 0.35 (39%) in optB88-vdW and 0.16 (18%) in RPBE. On average rev-vdW-DF2 put the 7 from the gas 0.56 eV (77%) too low, the 5 splittings on the surface 0.29 eV (31%) too low and the 3 recombinations 0.28 eV (22%) too high. In rev-vdW-DF2, 29 differences between them of over 0.2 eV (0.87 on average) were 58% off, and 86% had the right sign. So rev-vdW-DF2 missed our pass mark (0.2 eV and 25%, with differences under 50% off and 85% right in sign). RPBE met it. Trends between faces are barely tested. No measured case had a halogen, a precursor or a large ligand, or was on Mo or a silicide.", "That check is of clean faces. Among spectators only two values were checked, water's binding among O on Ru and CO's barrier to burning among O on Rh (with 0.44 of a layer, against the measured 0.5), and the mean absolute error was 0.18 eV (20% of the mean size) in rev-vdW-DF2, 0.33 (37%) in r²SCAN+rVV10, 0.18 (21%) in optB88-vdW and 0.27 (30%) in RPBE. These are too few for a pass.", "A lower arrangement may exist. A fragment that is no step's reactant has seldom had such a start.", "Of 161 random states and tops on covered faces, a search twice as long from another seed found one lower by over 0.1 eV for 29 (18%), by 1.12 eV at most, and only a higher one for 25. It found one for 1 of the 2 that had none.", "In 14 random cases with no spin in the narrower cells, VASP's r²SCAN+rVV10 gave the saddles' heights over their two ends within 0.008 eV of this program's on average (1.0% of their mean size), and 0.04 eV at worst."], "outcome": "The top is a saddle that was converged on DFT's forces, with a negative curvature along its mode. DFT relaxations from its two sides gave the structures before and after it. Those could stop at 0.05 eV/Å, so either may be a shelf and no true minimum.", "top_above_the_reactants_eV": {"covered": {"rev-vdW-DF2": 0.59, "r²SCAN+rVV10": 0.6, "optB88-vdW": 0.55, "RPBE": 0.84, "range": "0.29 eV, 45% of their mean size (0.05 eV without RPBE)"}, "clean": {"r²SCAN+rVV10": 1.43, "RPBE": 1.35}}, "top_above_the_products_eV": {"covered": {"rev-vdW-DF2": 0.67, "r²SCAN+rVV10": 0.65, "optB88-vdW": 0.76, "RPBE": 1.11, "range": "0.46 eV, 58% of their mean size (0.11 eV without RPBE)"}, "clean": {"r²SCAN+rVV10": 0.33, "RPBE": 0.25}}, "reaction_energy_eV": {"covered": {"rev-vdW-DF2": -0.08, "r²SCAN+rVV10": -0.04, "optB88-vdW": -0.21, "RPBE": -0.27, "range": "0.23 eV, 153% of their mean size (0.17 eV without RPBE)", "signs": "agree"}, "clean": {"rev-vdW-DF2": 1.05, "r²SCAN+rVV10": 1.1, "optB88-vdW": 1.01, "RPBE": 1.1}}, "rise_of_the_top_from_the_clean_face_eV": {"r²SCAN+rVV10": 1.24, "optB88-vdW": 1.34, "RPBE": 1.79, "signs": "agree"}, "rates": {"about": "By transition-state theory, at kT/h over the highest in free energy of the top and the two sides, with no tunnelling, diffusion or count of equivalent paths. Where two fragments meet, a constant is per site, and is to be multiplied by both coverages. The adsorbate's atoms vibrate harmonically on a rigid slab, with imaginary modes and those under 50 cm⁻¹ raised to that, which understates the entropy of what is loosely bound. They leave out the layer's own vibrations and the entropy of its arrangements.", "°C": [200, 300, 400], "forward": {"rev-vdW-DF2_zero_point_change_to_the_top_eV": -0.02, "rev-vdW-DF2_prefactor_over_the_top_at_300_°C_per_s": "7.1e+09", "log10_rate_constant_per_s": {"rev-vdW-DF2": [4.0, 4.9, 5.5], "r²SCAN+rVV10": [3.8, 4.7, 5.4], "optB88-vdW": [4.4, 5.2, 5.8], "RPBE": [1.3, 2.7, 3.6], "range": [3.1, 2.5, 2.2], "range_without_RPBE": [0.6, 0.5, 0.4]}}, "backward": {"rev-vdW-DF2_zero_point_change_to_the_top_eV": 0.02, "rev-vdW-DF2_prefactor_over_the_top_at_300_°C_per_s": "1.2e+11", "log10_rate_constant_per_s": {"rev-vdW-DF2": [3.8, 5.0, 5.9], "r²SCAN+rVV10": [4.0, 5.2, 6.0], "optB88-vdW": [2.8, 4.2, 5.2], "RPBE": [-0.9, 1.1, 2.6], "range": [4.9, 4.1, 3.4], "range_without_RPBE": [1.2, 1.0, 0.8]}}}, "in_rev-vdW-DF2": {"apart": {"H2O*": "it lies clear of the slab", "Cl*": "Cl to 3 Mo", "HCl*": "it lies clear of the slab", "OH*": "O to 3 Mo"}, "along_the_path": {"before": {"eV_against_the_top_on_the_structures_mesh": -0.64, "parting_O1–H2_Å": 0.97, "forming_H2–Cl4_Å": 3.21, "bonded": "Cl to 3 Mo"}, "top": {"eV_against_the_top_on_the_structures_mesh": 0.0, "parting_O1–H2_Å": 1.12, "forming_H2–Cl4_Å": 1.68, "bonded": "O to 2 Mo"}, "after": {"eV_against_the_top_on_the_structures_mesh": -0.35, "parting_O1–H2_Å": 1.83, "forming_H2–Cl4_Å": 1.32, "bonded": "O to 2 Mo"}}, "at_the_top": {"bonds_to_the_slab_Å": {"O1–Mo(s)": [2.27, 2.29]}, "own_bonds_Å": {"O1–H2": 1.12, "O1–H3": 0.98, "H2–Cl4": 1.68}, "bader_charge_e": -0.65, "bader_charges_e": {"O1": -1.17, "H2": 0.55, "H3": 0.57, "Cl4": -0.6}, "work_function_eV": {"the_layer_alone": 4.63, "with_it": 4.86}, "wavenumbers_cm-1": "69i 98 123 235 294 440 538 698 876 1399 1492 3560", "to_the_nearest_spectators_Å": ["H3–Cl(l) 2.82", "O1–Cl(l) 2.88", "Cl4–Cl(l) 3.11"], "structure_Å": "O1 0.00 0.00 1.71; H2 -0.49 -0.79 2.33; H3 -0.08 0.86 2.18; Cl4 -1.57 -1.96 2.84; Mo(s) 1.28 -0.20 -0.18; Mo(s) -1.34 -0.20 -0.12; Cl(l) 1.77 2.96 1.85; Cl(l) 2.65 -1.13 1.73; Cl(l) 0.74 -3.65 1.62"}}, "notes": ["H2O* is bound differently on the clean face (O to 1 Mo), so the two faces' values are of unlike states.", "HCl* is bound differently on the clean face (Cl to 1 Mo), so the two faces' values are of unlike states.", "On the clean face, the saddle's mode hardly changes the reacting O–H or H–Cl distance, so it's mainly another motion, such as a turn, a slide or an approach to the slab."], "doubts": ["Some of these results are doubtful; see the notes after them."], "notes_on_the_results": {"doubts": ["In rev-vdW-DF2 4 of 5 starts of HCl* on the clean face didn't stay as they were. The lowest of those became Cl* + H*, 2.54 eV below the given state, which may be short-lived."]}, "run_times": ["a search for a fragment's layers with the learned potential PET-MAD (80 atoms): 1,005 s on 16 vCPUs (AMD EPYC).", "anneals by molecular dynamics, and relaxations with a learned potential, and not DFT (74 atoms): 76 s on one shared H100.", "relaxations with a learned potential, and not DFT (74 atoms): 2 s on one shared H100.", "rev-vdW-DF2 relaxation of a slab in our DFT code, 5 runs (74 atoms): 46 to 83 s each on 16 vCPUs (AMD EPYC).", "rev-vdW-DF2 single point on a slab in our DFT code, with a search for lower electronic states, 4 runs (74 to 78 atoms): 24 to 526 s each on 16 vCPUs (AMD EPYC, Intel Xeon).", "a search for a fragment's poses with the learned potential PET-MAD (67 atoms): 46 s on 16 vCPUs (AMD EPYC).", "a search for a step's saddles with the learned potential PET-MAD, 2 runs (68 to 78 atoms): 847 to 1,472 s each on 16 vCPUs (AMD EPYC).", "a search for a fragment's poses among spectators with the learned potential PET-MAD (77 atoms): 339 s on 16 vCPUs (AMD EPYC).", "rev-vdW-DF2 search for a saddle and its ends in our DFT code, with the learned potential PET-MAD choosing the steps (78 atoms): 2,376 s on 16 vCPUs (Intel Xeon).", "r²SCAN+rVV10 single point on a slab in our DFT code, with a search for lower electronic states, 2 runs (74 to 78 atoms): 152 to 201 s each on 16 vCPUs (AMD EPYC).", "optB88-vdW single point on a slab in our DFT code, with a search for lower electronic states, 2 runs (74 to 78 atoms): 42 to 85 s each on 16 vCPUs (AMD EPYC, Intel Xeon).", "RPBE single point on a slab in our DFT code, with a search for lower electronic states, 2 runs (74 to 78 atoms): 41 to 119 s each on 16 vCPUs (AMD EPYC, Intel Xeon).", "rev-vdW-DF2 force constants of an adsorbate by finite differences in our DFT code (78 atoms): 693 s on 16 vCPUs (Intel Xeon)."]}